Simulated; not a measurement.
{"formula": "BaAl11", "space_group": "I4_1/amd", "property": "electric field gradients and quadrupole couplings", "method": {"name": "r²SCAN", "program": "dft", "known_error": "In our tests on 74 crystals, 83 quadrupole couplings of various elements lay typically 10% from the measured ones, and within 25% four times in five, though small ones can be far off."}, "notes": ["The gradients are for atoms at rest. Vzz is the tensor's principal value of largest size. A coupling is the size of eQVzz/h, for the isotope's tabulated quadrupole moment Q (Stone, IAEA, INDC(NDS)-0833, 2021). A site's number counts its element's sites in the structure's order."], "caution": "Some of these results are doubtful; see the notes after them.", "values": {"sites": {"Ba": {"Vzz_1e21_V_per_m2": 1.45, "asymmetry": 0.0, "isotope": "137Ba", "quadrupole_coupling_size_MHz": 8.25, "highest_NQR_line_MHz": 4.12}, "Al1": {"Vzz_1e21_V_per_m2": -0.18, "asymmetry": 0.0, "Vzz_axis": "along c", "isotope": "27Al", "quadrupole_coupling_size_MHz": 0.653, "highest_NQR_line_MHz": 0.196}, "Al2": {"Vzz_1e21_V_per_m2": 0.57, "asymmetry": 0.2, "Vzz_axis": "at 74° to its shortest bond (to Al)", "isotope": "27Al", "quadrupole_coupling_size_MHz": 2.0, "highest_NQR_line_MHz": 0.597}, "Al3": {"Vzz_1e21_V_per_m2": -0.59, "asymmetry": 0.8, "Vzz_axis": "at 40° to its shortest bond (to Al)", "isotope": "27Al", "quadrupole_coupling_size_MHz": 2.08, "highest_NQR_line_MHz": 0.568}}}, "structure": {"origin_choice": 2, "cell": {"a": 11.186, "c": 7.249}, "sites": [["Ba", "4a", 0, 0.75, 0.125], ["Al", "4b", 0, 0.25, 0.375], ["Al", "8d", 0, 0, 0.5], ["Al", "32i", 0.1248, 0.0436, 0.1838]], "relaxed_in": "r²SCAN", "starting_structure": "a calculated one from the Alexandria database"}, "ground_state": {"method": "r²SCAN", "program": "dft", "energy_above_hull_meV_per_atom": 47, "magnetic_order": "none"}, "notes_on_the_results": {"notes": ["At Al1, a coarser mesh of k-points changes the gradient by 10%.", "At Al3, a coarser mesh of k-points changes the gradient by 5%.", "By Löwdin's projections, Al1's p orbital along the axis of Vzz holds 0.66 electrons, and the two across it 0.62 each on average; Al2's p orbital along the axis of Vzz holds 0.71 electrons, and the two across it 0.70 each on average; Al3's p orbital along the axis of Vzz holds 0.69 electrons, and the two across it 0.68 each on average. These counts move charge from anions to cations, so they compare only between sites with like neighbours, and to about 0.03 electron. In our tests an imbalance of under 0.2 electron followed the gradient poorly.", "At Ba, a coarser mesh of k-points may change the gradient by up to a quarter, or by 0.04 × 10²¹ V/m² where it is small.", "Where the asymmetry is near 1, Vzz's sign and axis say little."]}, "run_times": {"this_property": ["r²SCAN single point with electric field gradients, 2 runs (24 atoms): 8 s (384 k-points) and 8 s (256 k-points) on 16 vCPUs (AMD EPYC).", "r²SCAN single point (24 atoms, 256 k-points): 12 s on 16 vCPUs (AMD EPYC).", "Together these used 7.5 vCPU-minutes."]}}